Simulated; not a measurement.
{"formula": "Ag2MgGeO4", "space_group": "I-4", "property": "point defect", "of": {"defect": "Al on Mg's site"}, "method": {"name": "DD-RSH-CAM supercell at one k-point, with the atoms held where r²SCAN left them after a search in PBEsol, and corrected for its size", "program": "VASP 6.6.1, with our DFT code for the band gap and the permittivities, and pydefect 0.10.1 for the correction", "known_error": "Seventeen donors' levels were 0.19 eV from measured ones on average, but the six deeper than 0.1 eV were 0.4 off and the worst 1.7."}, "notes": ["Charges from +1 to −1 were calculated, in a supercell of 64 atoms whose images lie 10.1 Å apart. There, at one mean-value k-point, away from Γ, VASP relaxed nine defect structures with PBEsol, and then, with r²SCAN, the best at each charge that the defect held. A relaxation stops, often at its first step in the second functional, once it is predicted to gain under 4 meV more in the first or 8 meV in the second, and that gain is counted. One that runs out of steps may have up to 50 meV left. The size correction (after Kumagai and Oba) uses a static permittivity of 8.4 to 12.4 by axis.", "Only the nearest neighbours are listed, so longer bonds may be left out.", "The remaining notes are on the crystal's structure and ground state.", "r²SCAN puts Cu's and Ag's filled d levels too high, so such a compound's gap is typically 0.8 to 1.5 eV too narrow, and can close."], "caution": "Some of these results are doubtful; see the notes after them.", "values": {"host_band_gap_eV": 3.41, "stable_charges": [1, 0], "further_charges_may_be_stable": true, "transition_levels": [{"charges": "+1/0", "above_valence_band_eV": 3.36, "below_conduction_band_eV": 0.05, "kind": "shallow donor"}]}, "structure": {"cell": {"a": 5.054, "c": 8.599}, "sites": [["Ag", "2a", 0, 0, 0], ["Ag", "2c", 0, 0.5, 0.25], ["Mg", "2b", 0, 0, 0.5], ["Ge", "2d", 0, 0.5, 0.75], ["O", "8g", 0.1624, 0.2665, 0.6324]], "relaxed_in": "r²SCAN", "starting_structure": "a calculated one from the Alexandria database"}, "ground_state": {"method": "r²SCAN", "program": "our DFT code", "energy_above_hull_meV_per_atom": 42, "magnetic_order": "none"}, "notes_on_the_results": {"notes": ["VASP then ran DD-RSH-CAM on two of the defect's structures and on the perfect cell, with the atoms held. Those are the states that were stable in r²SCAN or might become so, and the hybrid hasn't tested any other charge. The valence-band top is the perfect cell's highest level, moved by r²SCAN's step from its k-point to the true top, and the gap of 3.4 eV is DD-RSH-CAM's by our DFT code. DD-RSH-CAM's share of exact exchange falls from 100% at short range to 24% at long range, which is the inverse of the crystal's electronic permittivity, and is half way between at 0.3 Å.", "As the Fermi level rises through the gap, the defect's charge goes from +1 to 0. (+1/0) is shallow: no deeper state of its electron was found, and a hydrogen-like model with a calculated band mass of 0.31 free-electron masses binds it by roughly 0.047 eV. No negative state was found to be stable in the gap.", "Counting from the valence-band top, the study from r²SCAN's energies, in HSE06's gap of 2.0 eV, has (+1/0) shallow, about 0.047 eV from the conduction-band bottom by a hydrogen-like model.", "At a charge of +1, it has 4 O at 1.77 Å, where Mg had 4 O at 1.95 Å.", "In DD-RSH-CAM some of the charge is in a band at a charge of 0, so that state is left out.", "At a charge of −1 the extra electrons spread widely from each of the search's usual starting structures that settled in PBEsol, whose conduction band lies too low. So three distorted starting structures were relaxed again at a k-point where that band lies 0.96 eV higher. None gave a settled structure with those electrons localised in the gap. A DX centre isn't ruled out.", "These further numbers aren't settled. A state at a charge of 0 isn't counted, since some of the charge is in a band. If it is counted, then by DD-RSH-CAM's own states, at +1 and 0, (+1/0) lies 0.02 eV inside the conduction band. The energy of so spread an electron depends on the cell. At its one k-point, the perfect crystal's lowest empty level lies 0.75 eV above the conduction-band bottom, and the electron gains up to 0.45 eV by exchange with itself.", "A shallow level's depth isn't the hybrid's own, since the model takes its mass and permittivity from the study in r²SCAN. In our tests on nine oxides of Zn, Cd or main-group metals, DD-RSH-CAM's gap was always wider than the measured one, by 0.7 eV on average. So this gap may be too wide, and levels may lie nearer one edge or both than is given."]}, "run_times": {"this_property": ["Our DFT code, r²SCAN DFPT permittivity and Born charges with their ground state (8 atoms, 6×6×6 k-mesh, further k-points of its own for the field's response): 2.4 min on 4 vCPUs (Intel Xeon 6975P-C).", "Our DFT code, RPA@r²SCAN dielectric matrix at one q-point with its ground state (8 atoms, 9 k-points, 986 empty bands, 150 eV screening cutoff): 15 s on 16 vCPUs (AMD EPYC).", "Our DFT code, DD-RSH-CAM single point (8 atoms, 128 k-points): 31 s on 16 vCPUs (Intel Xeon).", "Our DFT code, DD-RSH-CAM's screened stand-in single point with band energies (8 atoms, 128 k-points, bands at 1 k-point): 42 s on 16 vCPUs (AMD EPYC).", "Our DFT code, r²SCAN single point (8 atoms, 75 k-points): 3 s on 4 vCPUs (AMD EPYC 9R05).", "Our DFT code, HSE06 single point with band energies (8 atoms, 128 k-points, bands at 1 k-point): 35 s on 16 vCPUs (Intel Xeon).", "Our DFT code, r²SCAN single point with band energies (8 atoms, 6×6×6 k-mesh, bands at 4 k-points): 6 s on 4 vCPUs (Intel Xeon 6975P-C).", "Our DFT code, r²SCAN DFPT Γ-point phonons, permittivity and Born charges with their ground state (8 atoms, 6×6×6 k-mesh, further k-points of its own for the field's response): 1.9 min on 4 vCPUs (AMD EPYC 9R45).", "pydefect, finite-size charge corrections, 9 runs: 2 to 4 s each on 4 vCPUs (AMD EPYC), summing to 22 s.", "Its runs, timed or not, include those on the perfect crystal, and the semilocal search for the defect's structures."]}}